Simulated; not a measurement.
{"formula": "C12H6O2Br4", "space_group": "C2", "property": "orbital make-up of the electronic states", "method": {"name": "r²SCAN+rVV10, with Löwdin's projections of the states", "program": "our DFT code", "known_error": "In our tests on 61 crystals, our DFT code and VASP agreed within 0.05 eV on a centre and 1 point on a share nine times in ten, but another choice of orbitals often changes a share by 10 to 60% of itself, and typically moves a centre by 0.1 eV, or by 0.3 for an early metal's d and 0.7 for a metal's p."}, "notes": ["Our DFT code projects the states on free atoms' orbitals, made orthogonal by Löwdin's method, and our own script averages over energy, so counts and shares are approximate.", "A shell's centre is the mean energy of the middle 80% of its filled states, over all its element's atoms, and its marks are the means around their 10% and 90% points. Its count includes its share of the bonds, so a formally empty shell has one too.", "Energies are from the valence-band top, and states are counted down to −12 eV. A shell may have gaps between its marks, so its centre is a mean and needn't be a level. Weight in a distant band can pull a mark far out, and the centre too.", "The shares of the highest filled and the lowest empty state are means over any states that are degenerate with them. Those within 0.3 eV can differ, since a flatter band nearby can outweigh that state.", "The rest of the states lies in shells that aren't named, such as most elements' outer s, or in no orbital, as between the atoms.", "These states are calculated without spin–orbit coupling, which would split Br 4p.", "The remaining notes are on the crystal's structure and ground state.", "In a crystal of molecules, the gap in r²SCAN+rVV10 was typically 35 to 45% narrower than by G₀W₀ in our tests."], "caution": "Some of these results are doubtful; see the notes after them.", "structure": {"cell": {"a": 23.416, "b": 3.842, "c": 7.533, "beta": 108.19}, "sites": [["C", "4c", 0.0308, 0, 0.4939], ["C", "4c", 0.0425, 0.1214, 0.3338], ["C", "4c", 0.0783, 0.8731, 0.6422], ["C", "4c", 0.1006, 0.1179, 0.3243], ["C", "4c", 0.1357, 0.8643, 0.6278], ["C", "4c", 0.1486, 0.9863, 0.4698], ["H", "4c", 0.0064, 0.2254, 0.218], ["H", "4c", 0.0702, 0.7737, 0.7668], ["H", "4c", 0.2319, 0.8615, 0.5578], ["O", "4c", 0.204, 0.9816, 0.4519], ["Br", "4c", 0.1175, 0.298, 0.1124], ["Br", "4c", 0.1999, 0.6744, 0.8243]], "relaxed_in": "r²SCAN+rVV10", "starting_structure": "a measured one from the Crystallography Open Database"}, "values": {"filled_shells": {"C 2p": {"electrons_per_atom": 2.7, "centre_eV": -5.47, "lower_mark_eV": -10.2, "upper_mark_eV": -1.2}, "H 1s": {"electrons_per_atom": 0.6, "centre_eV": -6.85, "lower_mark_eV": -10.5, "upper_mark_eV": -3.9}, "O 2p": {"electrons_per_atom": 4.6, "centre_eV": -5.89, "lower_mark_eV": -10.3, "upper_mark_eV": -2.5}, "Br 4p": {"electrons_per_atom": 5.0, "centre_eV": -3.05, "lower_mark_eV": -6.2, "upper_mark_eV": -1.4}}, "shares_within_0.3_eV_of_the_valence_band_top_percent": {"C 2p": 73, "O 2p": 18, "Br 4p": 8, "the rest": 1}, "shares_within_0.3_eV_of_the_conduction_band_bottom_percent": {"C 2p": 75, "Br 4p": 9, "O 2p": 2, "H 1s": 1, "the rest": 13}, "shares_of_the_highest_filled_state_percent": {"C 2p": 73, "O 2p": 19, "Br 4p": 6, "the rest": 1}, "shares_of_the_lowest_empty_state_percent": {"C 2p": 68, "Br 4p": 12, "H 1s": 3, "O 2p": 2, "the rest": 16}}, "ground_state": {"method": "r²SCAN+rVV10", "program": "our DFT code", "energy_above_hull_meV_per_atom": 241, "magnetic_order": "none"}, "notes_on_the_results": {"notes": ["What a shell has below the lowest energy that is counted, as in the 2s bands of N, O and F, is left out, so its count can be short. That limit may run through a band here, so the marks and centres of C 2p, H 1s and O 2p may depend on it."]}, "run_times": {"this_property": ["Our DFT code, r²SCAN+rVV10 single point with density of states (24 atoms, 196 k-points, 1,800-point k-mesh for the density of states): 2.7 min on 16 vCPUs (AMD EPYC)."]}}